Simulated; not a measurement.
{"formula": "CuBrCl4", "space_group": "C2/c", "property": "one free layer's structure and bands, and the energy to peel it off the crystal", "method": {"name": "r²SCAN+rVV10, with HSE06 for the gap that is marked so", "program": "dft", "known_error": "Layers with moments or a Hubbard U are all but untested against measurement, and in our tests of r²SCAN+rVV10 on others its exfoliation energies lay within the wide scatter of measurements for three crystals and 35% under the one measurement for a fourth, the gaps of 11 monolayers were on average a fifth narrower than tunnelling spectra give on a substrate (which itself narrows them), and the ionisation energies of three dichalcogenides were within 0.15 eV of the usual values on a substrate, so that with the narrow gaps their affinities came out 0.4 to 0.6 eV too large, while wide-gap BN's ionisation energy was 1.5 eV too small. Those tests were all without HSE06."}, "notes": ["The layer's values leave out spin–orbit coupling.", "The free layer keeps the order of spins that it has within the crystal, though the crystal as a whole is antiferromagnetic, and no other was tried.", "The shortest contact between the crystal's layers is Cl–Cl.", "The layer was relaxed with about 14 Å of vacuum between its images, keeping its symmetry, and wasn't tested for distortions or unstable vibrations. Its cell is converged to about 0.3% by its stress, with any steps made between relaxations in fixed cells.", "The space group and the ground state are the bulk crystal's, as are the sizes of the errors in the later notes, though their warnings about the method hold for the layer too.", "The remaining notes are on the crystal's structure and ground state.", "Without a U, the gap in r²SCAN+rVV10 of a compound with moments on an open d shell can be several times too narrow.", "r²SCAN+rVV10 can choose the wrong magnetic order, or give one to a crystal that really has none."], "caution": "Some of these results are doubtful; see the notes after them.", "values": {"exfoliation_energy_meV_per_Å2": 8.6, "exfoliation_energy_meV_per_atom": 30, "exfoliation_energy_from_a_better_stacking_meV_per_Å2": 13.4, "layer_band_gap_eV": 0.46, "layer_gap_is_direct": true, "layer_valence_top_at": "Γ", "layer_conduction_bottom_at": "Γ", "layer_band_gap_hse06_eV": 1.12, "layer_ionisation_energy_eV": 7.38, "layer_electron_affinity_eV": 6.92, "layer_magnetic_order": "ferromagnetic", "layer_net_moment_μB_per_formula_unit": 2.0, "layer_thickness_between_outermost_nuclei_Å": 5.18, "layer_strain_when_freed_percent": {"least": -2.7, "greatest": 1.6}, "layer_spacing_in_the_crystal_Å": 7.9, "shortest_contact_between_layers_Å": 3.28}, "structure": {"free_layer": {"layer_group_in_its_standard_setting": "p112/a", "cell": {"a": 5.927, "b": 7.087, "gamma": 94.19}, "columns": ["element", "x", "y", "height_Å", "moment_within_its_sphere_μB"], "atoms": [["Cu", 0.75, 0.0, -0.849, 0.78], ["Cu", 0.25, 0.0, 0.849, 0.78], ["Br", 0.75, 0.5, -2.485, 0.09], ["Br", 0.25, 0.5, 2.485, 0.09], ["Cl", 0.6001, 0.1811, -2.589, 0.16], ["Cl", 0.8999, 0.8189, -2.589, 0.16], ["Cl", 0.083, 0.188, -0.766, 0.29], ["Cl", 0.417, 0.812, -0.766, 0.29], ["Cl", 0.583, 0.188, 0.766, 0.29], ["Cl", 0.917, 0.812, 0.766, 0.29], ["Cl", 0.1001, 0.1811, 2.589, 0.16], ["Cl", 0.3999, 0.8189, 2.589, 0.16]], "relaxed_in": "r²SCAN+rVV10"}, "bulk_crystal": {"cell": {"a": 7.194, "b": 15.799, "c": 5.93, "beta": 96.48}, "sites": [["Cu", "4e", 0, 0.0523, 0.25], ["Br", "4e", 0, 0.6532, 0.25], ["Cl", "8f", 0.1867, 0.0492, 0.5924], ["Cl", "8f", 0.1782, 0.1627, 0.113]], "relaxed_in": "r²SCAN+rVV10", "starting_structure": "a calculated one from the Alexandria database"}}, "ground_state": {"method": "r²SCAN+rVV10", "program": "dft", "energy_above_hull_meV_per_atom": 71, "magnetic_order": "antiferromagnetic"}, "notes_on_the_results": {"notes": ["By an estimate from runs of rigid layers, the crystal would gain 4.8 meV/Å² by sliding its layers to another stacking.", "Where the edges lie is less sure than the gap, since other valleys may come close.", "In HSE06, by the DFT code, at the same positions and without spin–orbit coupling, the layer's gap is 1.12 eV. The crystal's gap in HSE06 is 1.21 eV."]}, "run_times": {"this_property": ["r²SCAN+rVV10 single point, 9 runs (spin-polarised): from 17 s (12 atoms, 30 k-points, cell with vacuum) to 2.0 min (24 atoms, 90 k-points) on 16 vCPUs, summing to 9.7 min.", "r²SCAN+rVV10 relaxation in a fixed cell, 6 runs (12 atoms, 30 k-points, spin-polarised, cell with vacuum, 5 steps): 21 to 62 s each on 16 vCPUs, summing to 3.3 min.", "r²SCAN+rVV10 single point with band energies, 2 runs (12 atoms, 30 k-points, spin-polarised, cell with vacuum): 11 s (bands at 12 k-points) and 63 s (bands at 79 k-points) on 16 vCPUs.", "HSE06 single point with band energies, 2 runs (12 k-points, spin-polarised): 43 s (12 atoms, bands at 3 k-points, cell with vacuum) and 52 s (24 atoms, bands at 1 k-point) on 32 vCPUs (Intel Xeon).", "Together these used 4.6 vCPU-hours."]}}